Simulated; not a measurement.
{"formula": "Ag2CdSnS4", "space_group": "Pc", "property": "dielectric response", "method": {"name": "r²SCAN perturbation theory for the field, and r²SCAN+rVV10 finite displacements for the vibrations, at 0 K", "program": "dft", "known_error": "In our tests against measurements, in r²SCAN, electronic permittivities over 5, in transition metals' compounds, were typically 16% too high (12 crystals), and static ones under 20 in those compounds were 13% off (10, mostly measured at room temperature)."}, "notes": ["In our tests on crystals that have gaps under 1.5 eV and no Pb or Bi, the electronic permittivity was up to 40% off.", "The indices and the reflectance, at normal incidence, hold well below the gap and above the vibrations, and the polarisability is by Clausius and Mossotti's relation. A single permittivity is a mean over directions, and the single index and the reflectance follow from the mean electronic permittivity. The principal indices are listed lowest first, and the birefringence is their spread.", "Tensors have x along a and y in the plane of a and b, and a Born tensor is that of the atom at its site's listed position, with a row for each direction of the field. An element's sites are numbered in the structure's order.", "The listed frequencies are harmonic, at Γ and transverse, with each degenerate set given once. Stability away from Γ wasn't calculated.", "The static permittivity is for a cell that keeps its shape, so it leaves out any part from a piezoelectric strain.", "The values leave out spin–orbit coupling.", "The remaining notes are on the crystal's structure and ground state.", "r²SCAN+rVV10 puts Cu's and Ag's filled d levels too high, so such a compound's gap is typically 0.6 to 1.1 eV too narrow, and can close."], "caution": "Some of these results are doubtful; see the notes after them.", "values": {"static_permittivity": 9.3, "electronic_permittivity": 6.6, "ionic_permittivity": 2.7, "refractive_index": 2.57, "principal_refractive_indices": [2.554, 2.558, 2.595], "birefringence": 0.041, "reflectance_below_the_gap": 0.193, "electronic_polarisability_Å3_per_formula_unit": 30.1, "static_permittivity_tensor": [[9.51, 0, 0.04], [0, 9.29, 0], [0.04, 0, 9.1]], "electronic_permittivity_tensor": [[6.73, 0, 0], [0, 6.52, 0], [0, 0, 6.54]], "born_charges_e": [{"site": "Ag1", "mean": 1.07, "tensor": [[1.11, -0.05, 0.03], [0.03, 0.93, -0.01], [0, -0.04, 1.18]]}, {"site": "Ag2", "mean": 1.07, "tensor": [[1.11, -0.01, -0.08], [-0.02, 1.11, 0.01], [0.04, -0.09, 0.99]]}, {"site": "Cd", "mean": 2.27, "tensor": [[2.34, 0.11, -0.19], [-0.05, 2.39, 0.22], [0.21, -0.12, 2.08]]}, {"site": "Sn", "mean": 3.08, "tensor": [[3.24, -0.01, 0.04], [0.11, 2.9, 0.06], [-0.09, -0.07, 3.09]]}, {"site": "S1", "mean": -1.91, "tensor": [[-2.19, 0.17, -0.45], [0.22, -1.41, 0.36], [-0.56, 0.43, -2.13]]}, {"site": "S2", "mean": -1.83, "tensor": [[-1.48, 0.22, -0.08], [0.23, -2.49, -0.43], [-0.15, -0.31, -1.53]]}, {"site": "S3", "mean": -1.89, "tensor": [[-1.46, 0.02, 0.31], [0, -2.12, -0.49], [0.24, -0.66, -2.09]]}, {"site": "S4", "mean": -1.86, "tensor": [[-2.67, -0.2, 0.42], [-0.14, -1.31, 0.16], [0.31, 0.21, -1.59]]}], "infrared_active_frequencies_cm-1": [27, 28, 29, 31, 41, 43, 49, 51, 54, 59, 60, 65, 69, 71, 97, 105, 113, 119, 121, 129, 129, 203, 204, 210, 214, 219, 221, 229, 231, 241, 249, 254, 263, 263, 263, 275, 282, 334, 335, 335, 339, 341, 347, 348, 349], "permittivity_that_each_adds": [0.03, 0.0, 0.0, 0.0, 0.01, 0.0, 0.0, 0.01, 0.0, 0.0, 0.01, 0.0, 0.01, 0.02, 0.0, 0.01, 0.13, 0.13, 0.03, 0.02, 0.0, 0.02, 0.32, 0.03, 0.4, 0.1, 0.24, 0.03, 0.0, 0.0, 0.21, 0.07, 0.04, 0.12, 0.02, 0.04, 0.04, 0.01, 0.02, 0.09, 0.12, 0.04, 0.12, 0.16, 0.03], "other_optical_frequencies_cm-1": [], "highest_polar_longitudinal_frequency_cm-1": 365}, "structure": {"cell": {"a": 6.73, "b": 7.037, "c": 10.608, "beta": 129.5}, "sites": [["Ag", "2a", 0, 0.1566, 0], ["Ag", "2a", 0.2629, 0.3293, 0.7515], ["Cd", "2a", 0.7474, 0.324, 0.2448], ["Sn", "2a", 0.4981, 0.1742, 0.4981], ["S", "2a", 0.1353, 0.3306, 0.2552], ["S", "2a", 0.3736, 0.1474, 0.9961], ["S", "2a", 0.6271, 0.3324, 0.7421], ["S", "2a", 0.8579, 0.1781, 0.5]], "relaxed_in": "r²SCAN+rVV10", "starting_structure": "a calculated one from the Open Quantum Materials Database"}, "ground_state": {"method": "r²SCAN+rVV10", "program": "dft", "energy_above_hull_meV_per_atom": 6, "magnetic_order": "none"}, "notes_on_the_results": {"notes": ["The least direct gap is only 0.89 eV in r²SCAN+rVV10, whose gaps are usually too narrow, so the electronic permittivity and the figures that grow with it may be too large. In our tests r²SCAN's ε∞ was 7% above measurement in GaAs, but 29% in Cu₂O, whose band edge has d states.", "Of the 2.70 that the ions add to the mean permittivity, 0.40 comes from the vibration at 214 cm⁻¹ (kinetic energy 84% S and 10% Ag), 0.32 from that at 204 cm⁻¹ (82% S and 12% Ag) and 0.24 from that at 221 cm⁻¹ (83% S). The lowest vibration that adds 0.1 or more is at 113 cm⁻¹ (39% Ag, 26% Sn and 24% Cd), and adds 0.13. The polar vibrations' mean frequency, weighted by what each adds and taken over inverse squares, is 197 cm⁻¹. That leaves out those under 71 cm⁻¹, which together add only 0.08.", "The lowest optical vibration's kinetic energy is 68% Ag, 14% S and 10% Sn, and the highest one's 81% S and 19% Sn."]}, "run_times": {"this_property": ["r²SCAN+rVV10 finite-difference Γ-point phonons with their ground state (16 atoms, 72 k-points): 17 min on 16 vCPUs (Intel Xeon).", "r²SCAN DFPT permittivity and Born charges with their ground state (16 atoms, 72 k-points, 294-point k-mesh for the density and further k-points of its own for the field's response): 6.6 min on 16 vCPUs (AMD EPYC).", "Together these used 6.2 vCPU-hours."]}}